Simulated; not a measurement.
{"formula": "CaSc2S4", "space_group": "Pnma", "property": "relaxed structure and formation energy", "method": {"name": "r²SCAN", "program": "dft", "known_error": "On compounds other than oxides and halides in our tests, it missed measured formation enthalpies by 0.06 eV per atom and volumes by 1.6% on average. Its competing phases and elements may have used one too. Put on one zero, their energies agreed within 0.13 meV per atom in nine of ten, but about one magnetic run in fifty ended in another state."}, "notes": ["A learned potential took the relaxation's first steps, and DFT finished it. No distortion of lower symmetry was looked for, except any that an order of spins or orbitals brings, so the crystal may be unstable against one.", "The hull is built from a list of measured and predicted phases of these elements, in the same method. Most of those were relaxed by a learned potential and then loosely by DFT, which in a few left the potential's cell as it was.", "In our tests the cohesive energies of 22 transition metals missed by 0.4 eV per atom on average, and a compound carries its elements' errors in proportion.", "A label such as Sc1 counts that element's sites, in the structure's order.", "The formation energy is relative to fcc Ca, hcp Sc (ferromagnetic in r²SCAN, unlike the real metal; the moments lower that metal by about 40 meV per Sc atom) and orthorhombic S₈.", "The gap in r²SCAN is typically 20 to 30% too narrow, by our tests."], "values": {"formation_energy_eV_per_atom": -2.277, "energy_above_hull_meV_per_atom": 0, "cohesive_energy_eV_per_atom": 5.41, "band_gap_eV": 1.65, "gap_is_direct": true, "least_direct_gap_eV": 1.65, "density_g_per_cm3": 2.95, "volume_Å3_per_atom": 20.77, "magnetic_order": "none", "dimensions_of_bonding": 3, "is_polar": false, "nearest_neighbours_Å": {"Sc–S": 2.53, "Ca–S": 2.91}, "neighbours": {"Ca": "8 S at 2.91 to 3.22 Å", "Sc1 and Sc2": "6 S at 2.53 to 2.64 Å [ScS₆ octahedron, angles 85 to 101°]", "S1 and S3": "3 Sc at 2.55 to 2.60 Å and 2 Ca at 2.91 to 2.97 Å", "S2": "3 Sc (2 at 2.62 and 1 at 2.64 Å) and 2 Ca at 2.93 Å", "S4": "3 Sc (2 at 2.53 and 1 at 2.55 Å) and 2 Ca at 3.07 and 3.22 Å"}, "shortest_distances_of_other_pairs_Å": {"Ca–Sc": 3.65, "Ca–Ca": 3.73, "Sc–Sc": 3.73}, "lowest_mixture_of_other_formulas": [{"formula": "Sc2S3", "space_group": "Fddd", "share_of_atoms": 0.714, "formation_energy_eV_per_atom": -2.197, "structure_is_from": "the Materials Project"}, {"formula": "CaS", "space_group": "Fm-3m", "share_of_atoms": 0.286, "formation_energy_eV_per_atom": -2.461, "structure_is_from": "the Materials Project"}], "energy_above_that_mixture_meV_per_atom": -4}, "measured": ["Measured at an unlisted temperature: a = 11.501 Å, b = 3.728 Å and c = 13.470 Å (IJdo, Acta Crystallographica B 38, 1549, 1982; COD 2106988). The relaxed volume is 0.7% larger. In the measured cell, the relaxed fractional coordinates put every atom within 0.05 Å of its measured place.", "Measured: volume 20.63 Å³/atom (diffraction)."], "structure": {"cell": {"a": 11.541, "b": 3.735, "c": 13.491}, "sites": [["Ca", "4c", 0.2399, 0.25, 0.1668], ["Sc", "4c", 0.0574, 0.25, 0.3879], ["Sc", "4c", 0.0857, 0.25, 0.9033], ["S", "4c", 0.0916, 0.25, 0.5748], ["S", "4c", 0.298, 0.25, 0.831], ["S", "4c", 0.3747, 0.25, 0.533], ["S", "4c", 0.4668, 0.25, 0.285]], "relaxed_in": "r²SCAN", "before_relaxation": {"source": "a measured one from the Crystallography Open Database", "space_group": "Pnma", "cell": {"a": 11.501, "b": 3.728, "c": 13.47}, "sites": [["Ca", "4c", 0.2398, 0.25, 0.1658], ["Sc", "4c", 0.0587, 0.25, 0.389], ["Sc", "4c", 0.0851, 0.25, 0.9028], ["S", "4c", 0.0935, 0.25, 0.5737], ["S", "4c", 0.2979, 0.25, 0.8343], ["S", "4c", 0.3719, 0.25, 0.5327], ["S", "4c", 0.4692, 0.25, 0.2864]]}}, "notes_on_the_results": {"notes": ["Through its 8 S, Ca shares faces with 2 Ca and 2 Sc, edges with 5 Sc, and corners with 2 Ca and 8 Sc. Through its 6 S, Sc1 shares faces with 2 Ca, edges with 4 Sc, and corners with 6 Ca and 4 Sc (Sc–S–Sc 119 to 132°). Through its 6 S, Sc2 shares edges with 5 Ca and 4 Sc, and corners with 2 Ca and 4 Sc (Sc–S–Sc 119 to 132°).", "Learned potentials relaxed some other structures of this formula and put them higher, and DFT didn't calculate them. The nearest is in space group Fd-3m, and is estimated to lie about 75 meV per atom higher.", "The relaxed crystal is itself among the listed phases, one from the Materials Project, and the Materials Project or the COD lists a sample in its space group.", "No moments survive from a start with parallel spins.", "The band gap is direct, at Γ."]}, "run_times": {"relaxation_and_ground_state": ["r²SCAN single point (28 atoms, 20 k-points, spin-polarised): 45 s on 4 vCPUs (AMD EPYC).", "r²SCAN single point (28 atoms, 84 k-points): 9 s on 16 vCPUs (AMD EPYC).", "r²SCAN relaxation (28 atoms, 20 k-points, 5 steps): 12 s on 16 vCPUs (AMD EPYC).", "r²SCAN single point with band energies (28 atoms, 20 k-points, bands at 64 k-points): 19 s on 16 vCPUs (AMD EPYC).", "r²SCAN single point with band energies (28 atoms, 20 k-points, bands at 5 k-points): 18 s on 4 vCPUs (AMD EPYC).", "Together these used 15 vCPU-minutes."]}}